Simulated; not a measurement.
{"material": "monolayer MoS₂ on TiTe₂", "family": "contacts to monolayer semiconductors", "design": {"channel": "MoS2", "contact": "TiTe2", "face": null}, "system": "monolayer MoS₂ on TiTe₂", "channel": "MoS₂", "contact": "TiTe₂", "contact_structure": "1T", "contact_face": "(0001)", "method": "One unstrained sheet on a slab of the contact, relaxed in r²SCAN+rVV10 by our DFT code, with 0.1 eV of Gaussian smearing, from a structure that the learned potential PET-MAD had chosen and relaxed. The free sheet's HSE06 band edges, with spin–orbit shifts from r²SCAN in VASP, are placed by the electrostatic potential at the sheet's innermost atoms. The values are the cells' weighted mean.", "check_against_measurements": {"summary": "Against published spectra of 18 monolayers on clean conductors (such as those of Bruix et al.), hole barriers were 0.20 eV off (root mean square, and 0.64 at worst), and the change from one channel to another 0.13 eV off, while three monolayer transistors' electron barriers (Xing et al. and Liu et al.) were 0.16 to 0.63 eV under the calculated ones. The change from one contact to another is much less sure: in those spectra it was 0.23 eV off, no better than predicting no change (0.20), and in devices, mostly of thicker flakes that were calculated as one sheet, it was 0.34 eV off against 0.42, a gain that rests on one laboratory's series, with only 5 of 14 large calculated changes measured at half their size or more. One more measured contact gave no result, as its relaxation didn't settle. A later comparison, with one spectrum each of MoSSe, WSSe, PtTe₂, phosphorene, arsenene and PbI₂ (such as that of Sakano et al.), was worse: their hole barriers were 0.38 eV off (0.73 for phosphorene), and a change of channel 0.41 eV, against 0.73 for predicting none. Beyond those, only the dichalcogenides of Mo and W, PtSe₂, InSe and GaSe were compared. The other properties, the metallic compounds and most of the other contacts weren't.", "properties": {"electron barrier": {"bar": "missed, with an error of 0.23 eV in a change of contact in spectra, against 0.20 for predicting no change, though it met the bar in devices and, over all the spectra, for a change of channel", "least_change_taken_as_resolved": "0.45 eV"}, "hole barrier": {"bar": "missed, with an error of 0.23 eV in a change of contact in spectra, against 0.20 for predicting no change, though it met the bar in devices and, over all the spectra, for a change of channel", "least_change_taken_as_resolved": "0.45 eV"}}, "failed": {"a barrier's change between two contacts, against spectra": "an error in a change of 0.23 eV, against a bar of 0.40 and 0.20 for predicting no change, though it beat that against devices"}}, "limits": "This is an ideal, clean and static contact to an undoped sheet, unlike a metal that is evaporated straight onto one. The free sheet's edges are moved rigidly, which leaves out the contact's screening of the gap and the mixing of their states. Barriers read from transistors can be far lower. Only pure Fe, Co and Ni have spin, and no charge density wave is looked for. The sheet can shift one thin slab's work function by up to about 0.3 eV.", "definitions": "The electron barrier is the sheet's conduction edge less the Fermi level, and the hole barrier the Fermi level less its valence edge. The spacing is between the two facing planes of atoms. The work of separation parts the two without letting either relax.", "free_sheet": {"structure": "2H", "lattice_A": [3.172, 3.172], "ionisation_energy_eV": 6.305, "electron_affinity_eV": 4.228}, "values": {"electron_barrier_eV": 0.812, "hole_barrier_eV": 1.266, "work_function_of_slab_underside_eV": 5.027, "vacuum_level_change_on_adding_sheet_eV": 0.018, "rigid_work_of_separation_J_per_m2": 0.276, "spacing_between_outer_planes_A": 3.538}, "cells": [{"contact_thickness": "2 layers", "contact_strains": [0.0076, 0.0076], "area_A2": 113.3, "weight": 0.808, "values": {"electron_barrier_eV": 0.834, "hole_barrier_eV": 1.243, "work_function_of_slab_underside_eV": 5.055, "vacuum_level_change_on_adding_sheet_eV": 0.012, "rigid_work_of_separation_J_per_m2": 0.274, "spacing_between_outer_planes_A": 3.536}, "largest_force_eV_per_A": 0.008, "structure_from_learned_potential": {"cell_A": [[-3.172, 10.989, 0.0], [-7.931, -8.242, 0.0], [0.0, 0.0, 30.774]], "symbols": ["Mo", "S", "S", "Mo", "S", "S", "Mo", "S", "S", "Mo", "S", "S", "Mo", "S", "S", "Mo", "S", "S", "Mo", "S", "S", "Mo", "S", "S", "Mo", "S", "S", "Mo", "S", "S", "Mo", "S", "S", "Mo", "S", "S", "Mo", "S", "S", "Te", "Te", "Te", "Te", "Te", "Te", "Te", "Te", "Te", "Ti", "Ti", "Ti", "Ti", "Ti", "Ti", "Ti", "Ti", "Ti", "Te", "Te", "Te", "Te", "Te", "Te", "Te", "Te", "Te", "Te", "Te", "Te", "Te", "Te", "Te", "Te", "Te", "Te", "Ti", "Ti", "Ti", "Ti", "Ti", "Ti", "Ti", "Ti", "Ti", "Te", "Te", "Te", "Te", "Te", "Te", "Te", "Te", "Te"], "positions_A": [[-16.16, -4.09, 22.207], [-16.158, -2.263, 23.774], [-16.162, -2.25, 20.67], [-17.749, -1.346, 22.225], [-17.755, 0.492, 23.774], [-17.752, 0.478, 20.669], [-19.339, 1.4, 22.206], [-19.34, 3.239, 23.754], [-19.336, 3.226, 20.642], [-14.576, -1.34, 22.213], [-14.574, 0.494, 23.765], [-14.59, 0.492, 20.657], [-16.168, 1.404, 22.212], [-16.166, 3.243, 23.756], [-16.171, 3.228, 20.644], [-17.752, 4.151, 22.195], [-17.745, 5.981, 23.755], [-17.749, 5.989, 20.642], [-12.992, 1.404, 22.196], [-12.995, 3.234, 23.753], [-12.988, 3.237, 20.641], [-14.579, 4.149, 22.193], [-14.58, 5.979, 23.752], [-14.572, 5.982, 20.637], [-16.161, 6.899, 22.194], [-16.157, 8.728, 23.757], [-16.169, 8.739, 20.645], [-9.819, 1.402, 22.192], [-9.818, 3.229, 23.757], [-9.808, 3.242, 20.645], [-11.402, 4.147, 22.202], [-11.412, 5.975, 23.768], [-11.391, 5.981, 20.661], [-12.991, 6.893, 22.202], [-12.997, 8.728, 23.757], [-12.987, 8.72, 20.646], [-14.577, 9.646, 22.194], [-14.577, 11.478, 23.749], [-14.58, 11.479, 20.635], [-2.11, 7.34, 17.08], [-4.76, 4.577, 17.087], [-1.067, 3.68, 17.081], [-7.402, 1.832, 17.086], [-3.69, 0.919, 17.087], [-0.006, -0.0, 17.081], [-6.33, -1.819, 17.07], [-2.628, -2.756, 17.079], [-5.296, -5.503, 17.072], [-2.651, 5.191, 15.389], [-5.284, 2.428, 15.395], [-1.583, 1.527, 15.39], [-7.926, -0.31, 15.384], [-4.212, -1.231, 15.389], [-3.698, 8.844, 15.38], [-6.876, -3.97, 15.391], [-6.348, 6.088, 15.39], [-8.993, 3.34, 15.386], [-8.459, -2.441, 13.683], [-3.172, 3.054, 13.687], [-7.4, -6.103, 13.684], [-5.806, 0.305, 13.684], [-2.109, -0.606, 13.68], [-9.512, 1.219, 13.676], [-4.755, -3.36, 13.686], [-4.232, 6.713, 13.68], [-6.87, 3.962, 13.686], [-2.115, 7.326, 10.404], [-4.758, 4.579, 10.404], [-1.057, 3.663, 10.404], [-7.402, 1.832, 10.404], [-3.701, 0.916, 10.404], [0.0, 0.0, 10.404], [-6.345, -1.832, 10.404], [-2.644, -2.747, 10.404], [-5.287, -5.495, 10.404], [-2.644, 5.189, 8.705], [-5.287, 2.442, 8.705], [-1.586, 1.526, 8.705], [-7.931, -0.305, 8.705], [-4.23, -1.221, 8.705], [-3.701, 8.852, 8.705], [-6.873, -3.968, 8.705], [-6.345, 6.105, 8.705], [-8.988, 3.358, 8.705], [-8.46, -2.442, 7.0], [-3.172, 3.052, 7.0], [-7.402, -6.105, 7.0], [-5.816, 0.305, 7.0], [-2.115, -0.61, 7.0], [-9.517, 1.221, 7.0], [-4.758, -3.358, 7.0], [-4.23, 6.716, 7.0], [-6.873, 3.968, 7.0]]}, "structure_after_dft": {"cell_A": [[-3.172, 10.989, 0.0], [-7.931, -8.242, 0.0], [0.0, 0.0, 30.774]], "symbols": ["Mo", "S", "S", "Mo", "S", "S", "Mo", "S", "S", "Mo", "S", "S", "Mo", "S", "S", "Mo", "S", "S", "Mo", "S", "S", "Mo", "S", "S", "Mo", "S", "S", "Mo", "S", "S", "Mo", "S", "S", "Mo", "S", "S", "Mo", "S", "S", "Te", "Te", "Te", "Te", "Te", "Te", "Te", "Te", "Te", "Ti", "Ti", "Ti", "Ti", "Ti", "Ti", "Ti", "Ti", "Ti", "Te", "Te", "Te", "Te", "Te", "Te", "Te", "Te", "Te", "Te", "Te", "Te", "Te", "Te", "Te", "Te", "Te", "Te", "Ti", "Ti", "Ti", "Ti", "Ti", "Ti", "Ti", "Ti", "Ti", "Te", "Te", "Te", "Te", "Te", "Te", "Te", "Te", "Te"], "positions_A": [[-16.158, -4.088, 22.172], [-16.155, -2.263, 23.742], [-16.162, -2.247, 20.637], [-17.748, -1.346, 22.194], [-17.755, 0.494, 23.742], [-17.752, 0.476, 20.637], [-19.338, 1.401, 22.174], [-19.338, 3.241, 23.718], [-19.337, 3.226, 20.604], [-14.575, -1.338, 22.18], [-14.573, 0.496, 23.731], [-14.591, 0.491, 20.622], [-16.169, 1.406, 22.18], [-16.166, 3.246, 23.72], [-16.173, 3.227, 20.606], [-17.752, 4.153, 22.158], [-17.741, 5.983, 23.717], [-17.75, 5.991, 20.602], [-12.992, 1.405, 22.161], [-12.995, 3.235, 23.716], [-12.988, 3.235, 20.601], [-14.579, 4.15, 22.155], [-14.579, 5.978, 23.713], [-14.571, 5.981, 20.596], [-16.16, 6.901, 22.156], [-16.154, 8.728, 23.72], [-16.169, 8.741, 20.607], [-9.818, 1.404, 22.157], [-9.816, 3.23, 23.721], [-9.808, 3.242, 20.609], [-11.402, 4.147, 22.168], [-11.412, 5.973, 23.734], [-11.388, 5.98, 20.626], [-12.989, 6.893, 22.166], [-12.997, 8.726, 23.722], [-12.985, 8.72, 20.609], [-14.575, 9.646, 22.158], [-14.575, 11.478, 23.713], [-14.58, 11.479, 20.598], [-2.116, 7.335, 17.078], [-4.761, 4.573, 17.085], [-1.07, 3.672, 17.073], [-7.403, 1.827, 17.082], [-3.692, 0.917, 17.084], [-0.005, -0.006, 17.078], [-6.336, -1.823, 17.065], [-2.63, -2.755, 17.072], [-5.294, -5.509, 17.065], [-2.648, 5.194, 15.384], [-5.286, 2.437, 15.39], [-1.585, 1.527, 15.384], [-7.93, -0.304, 15.381], [-4.219, -1.223, 15.386], [-3.698, 8.85, 15.374], [-6.876, -3.968, 15.389], [-6.345, 6.097, 15.386], [-8.992, 3.348, 15.381], [-8.461, -2.442, 13.702], [-3.174, 3.053, 13.704], [-7.402, -6.105, 13.702], [-5.811, 0.305, 13.703], [-2.113, -0.608, 13.697], [-9.515, 1.218, 13.693], [-4.757, -3.359, 13.705], [-4.233, 6.713, 13.697], [-6.872, 3.963, 13.703], [-2.115, 7.326, 10.438], [-4.758, 4.579, 10.438], [-1.057, 3.663, 10.438], [-7.402, 1.832, 10.438], [-3.701, 0.916, 10.438], [0.0, 0.0, 10.438], [-6.345, -1.832, 10.438], [-2.644, -2.747, 10.438], [-5.287, -5.495, 10.438], [-2.644, 5.189, 8.76], [-5.287, 2.442, 8.76], [-1.586, 1.526, 8.76], [-7.931, -0.305, 8.76], [-4.23, -1.221, 8.76], [-3.701, 8.852, 8.76], [-6.873, -3.968, 8.76], [-6.345, 6.105, 8.76], [-8.988, 3.358, 8.76], [-8.46, -2.442, 7.061], [-3.172, 3.052, 7.061], [-7.402, -6.105, 7.061], [-5.816, 0.305, 7.061], [-2.115, -0.61, 7.061], [-9.517, 1.221, 7.061], [-4.758, -3.358, 7.061], [-4.23, 6.716, 7.061], [-6.873, 3.968, 7.061]]}}, {"contact_thickness": "2 layers", "contact_strains": [-0.032, -0.032], "area_A2": 34.86, "weight": 0.192, "values": {"electron_barrier_eV": 0.717, "hole_barrier_eV": 1.361, "work_function_of_slab_underside_eV": 4.907, "vacuum_level_change_on_adding_sheet_eV": 0.043, "rigid_work_of_separation_J_per_m2": 0.285, "spacing_between_outer_planes_A": 3.544}, "largest_force_eV_per_A": 0.013, "structure_from_learned_potential": {"cell_A": [[6.345, 0.0, 0.0], [-3.172, 5.495, 0.0], [0.0, 0.0, 31.239]], "symbols": ["Mo", "S", "S", "Mo", "S", "S", "Mo", "S", "S", "Mo", "S", "S", "Te", "Te", "Te", "Ti", "Ti", "Ti", "Te", "Te", "Te", "Te", "Te", "Te", "Ti", "Ti", "Ti", "Te", "Te", "Te"], "positions_A": [[5.339, 0.177, 22.682], [5.337, 2.009, 24.239], [5.338, 2.008, 21.123], [3.751, 2.921, 22.682], [3.751, 4.755, 24.239], [3.756, 4.751, 21.132], [8.51, 0.177, 22.683], [8.508, 2.01, 24.239], [8.504, 2.011, 21.131], [6.921, 2.925, 22.682], [6.924, 4.757, 24.239], [6.928, 4.762, 21.129], [0.005, 0.014, 17.513], [3.19, 1.838, 17.514], [0.009, 3.669, 17.515], [1.074, 1.835, 15.751], [-2.101, 3.668, 15.752], [1.071, 5.497, 15.746], [5.298, 1.841, 13.981], [2.126, 3.67, 13.98], [2.124, 0.008, 13.98], [0.0, 0.0, 10.535], [3.172, 1.832, 10.535], [0.0, 3.663, 10.535], [1.057, 1.832, 8.77], [-2.115, 3.663, 8.77], [1.057, 5.495, 8.77], [5.287, 1.832, 7.0], [2.115, 3.663, 7.0], [2.115, 0.0, 7.0]]}, "structure_after_dft": {"cell_A": [[6.345, 0.0, 0.0], [-3.172, 5.495, 0.0], [0.0, 0.0, 31.239]], "symbols": ["Mo", "S", "S", "Mo", "S", "S", "Mo", "S", "S", "Mo", "S", "S", "Te", "Te", "Te", "Ti", "Ti", "Ti", "Te", "Te", "Te", "Te", "Te", "Te", "Ti", "Ti", "Ti", "Te", "Te", "Te"], "positions_A": [[5.344, 0.178, 22.586], [5.339, 2.009, 24.141], [5.339, 2.008, 21.024], [3.752, 2.922, 22.586], [3.755, 4.754, 24.143], [3.758, 4.75, 21.034], [8.512, 0.179, 22.587], [8.508, 2.01, 24.142], [8.502, 2.011, 21.033], [6.922, 2.929, 22.586], [6.928, 4.76, 24.142], [6.93, 4.764, 21.03], [-0.001, 0.008, 17.484], [3.185, 1.831, 17.486], [0.004, 3.661, 17.49], [1.063, 1.836, 15.731], [-2.111, 3.668, 15.732], [1.06, 5.496, 15.727], [5.293, 1.834, 13.983], [2.121, 3.664, 13.982], [2.119, 0.002, 13.982], [0.0, 0.0, 10.663], [3.172, 1.832, 10.663], [0.0, 3.663, 10.663], [1.057, 1.832, 8.919], [-2.115, 3.663, 8.919], [1.057, 5.495, 8.919], [5.287, 1.832, 7.157], [2.115, 3.663, 7.157], [2.115, 0.0, 7.157]]}}], "run_times": ["starting structure from the learned potential PET-MAD, 2 runs (30 to 93 atoms): 16 to 35 s each on 16 vCPUs (AMD EPYC).", "r²SCAN+rVV10 relaxation in our DFT code, 2 runs (30 to 93 atoms): 209 to 779 s each on 16 vCPUs (AMD EPYC).", "r²SCAN+rVV10 single point in our DFT code (93 atoms): 113 s on 60 vCPUs (AMD EPYC).", "r²SCAN+rVV10 single points on the whole and its two parts in our DFT code, 2 runs (30 to 93 atoms): 54 to 259 s each on 16 vCPUs (AMD EPYC, Intel Xeon).", "r²SCAN+rVV10 single point in our DFT code (30 atoms): 82 s on 16 vCPUs (AMD EPYC)."]}